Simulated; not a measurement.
{"formula": "Y6RhGa2", "space_group": "P-62m", "property": "optical response and colour of a metal", "method": {"name": "r²SCAN", "program": "dft", "known_error": "In our tests on 21 metals, its reflectance near 633 nm missed the measured one by 4 percentage points in the median, but by 19 to 28 in copper, TiN and AuAl₂, and in an earlier test by 38 in VN."}, "notes": ["The spectrum is that of independent particles, without local fields or spin–orbit coupling. The free electrons' damping isn't calculated, but taken as 0.1 eV. The transitions between bands are smeared by 0.1 eV, and their lifetimes, which would smooth peaks and dips, are left out.", "A reflectance is a flat surface's at normal incidence, and the colour is that of its mirror reflection in daylight. They and ε are means over polarisations. The film is free-standing and has that mean ε, and the sunlight is AM1.5G. The sphere is far smaller than the wavelength, and a value for a range is a mean over photon energy. The dip is the lowest clear local minimum from 390 to 750 nm, and its place is only rough.", "The lowest plasmon is taken as the first energy at which ε₁ rises through zero with an ε₂ under 2, or under 5 if that zero is sharp. The strongest peak of energy loss can lie far higher. Over 8 eV ε₁ often grazes zero, so the plasmon can be many eV wide, and another zero could have counted. Its energy hasn't been tested against measurement."], "values": {"unscreened_plasma_energy_of_free_electrons_eV": 1.62, "least_unscreened_plasma_energy_over_polarisations_eV": 1.45, "polarisation_of_plasmon_and_onset": "along c", "lowest_plasmon_eV": 13.01, "interband_onset_eV": null, "reflectance_percent": {"450 nm": 42, "550 nm": 43, "633 nm": 48, "650 nm": 48}, "permittivity_at_633_nm": {"ε1": -0.51, "ε2": 12}, "dip_in_reflectance": {"wavelength_nm": 460, "reflectance_percent": 42}, "interband_ε2": {"0.5 eV": 72, "0.75 eV": 64, "1 eV": 40, "1.25 eV": 31, "1.5 eV": 21, "2 eV": 11, "3 eV": 13, "5 eV": 6.9}, "plasmonic_quality_−ε1/ε2_at_633_nm": 0.04, "colour_CIELAB": {"L*": 73, "a*": 1, "b*": 1, "C*": 2}, "sunlight_absorbed_by_an_opaque_piece_percent": 45, "daylight_through_a_10_nm_film_percent": 35, "width_of_hyperbolic_range_eV": 0.0, "absorption_of_a_small_sphere_in_water_um2_per_um3": {"400 to 700 nm": 17, "700 to 1350 nm": 6.5}, "mean_interband_ε2_from_800_to_2500_nm": 45}, "structure": {"cell": {"a": 7.756, "c": 4.438}, "sites": [["Y", "3f", 0.4129, 0, 0], ["Y", "3g", 0.7476, 0, 0.5], ["Rh", "1a", 0, 0, 0], ["Ga", "2d", "1/3", "2/3", 0.5]], "relaxed_in": "r²SCAN", "starting_structure": "a calculated one from the Alexandria database"}, "ground_state": {"method": "r²SCAN", "program": "dft", "energy_above_hull_meV_per_atom": 55, "magnetic_order": "none"}, "notes_on_the_results": {"notes": ["The free electrons' plasma energy is 1.62 eV (1.4 across c and 1.9 along c). The plasmon is given for light polarised along c, where the crystal conducts best. That polarisation's ε₁ first rises through zero at 0.22 eV, but with an ε₂ of 42 that is too damped to count as a plasmon. The lowest zero that is sharp, or has little loss, is the plasmon at 13.01 eV.", "Up to 8 eV, the mean ε₂ of the transitions between bands has a local peak of 82 at 0.6 eV. For light polarised along c, the ε₂ of the transitions between bands is already over 1 at 0.3 eV, the lowest energy that is looked at, so no onset is given. A clear window, in which it stays under 1 just above the plasmon, is looked for only where the plasmon lies under 5 eV.", "At 633 nm, by axis, ε is −4.4 + 13i across c and 7.2 + 8.8i along c. Depending on the polarisation, it reflects 55% across c and 34% along c, a contrast of 21 points.", "Between 0.5 and 5 eV, a small sphere of it in water absorbs with its most prominent peak at 4.35 eV, where its cross-section for each volume is 76 μm² per μm³ and ε is −2.1 + 4.5i. The sphere's plasmon needs ε₁ near −3.5 and a small ε₂.", "From 2.86 eV to 4.02 eV, ε₁ is negative for one polarisation and positive for another, and that is the widest of several such stretches. But to count as hyperbolic it has to be larger in size than ε₂ in both, and no such range is 0.05 eV wide. Within that stretch it comes nearest at 3.24 eV, where ε is −4.2 + 11i across c and 7.4 + 14i along c."]}, "run_times": {"this_property": ["r²SCAN single point with independent-particle optics (9 atoms, 360 k-points, 154 bands, k·p interpolation between the k-points): 91 s on 4 vCPUs (AMD EPYC)."]}}